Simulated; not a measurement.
{"formula": "Ca2Pt4GeSb3", "space_group": "P-4m2", "property": "Mössbauer parameters", "of": {"nucleus": "121Sb"}, "method": {"name": "r²SCAN", "program": "dft", "known_error": "In our tests its isomer shifts missed 16 measured ones by 0.5 mm/s on average, and its quadrupole couplings missed 83 measured ones of various elements, three of them Sb's, by 10% in the median."}, "notes": ["The parameters are for atoms at rest. Velocities are for the γ ray of 37.13 keV. The coupling is eQVzz, for the ground level's tabulated quadrupole moment Q of −543 mb (Stone, IAEA, INDC(NDS)-0833, 2021). A site's number counts its element's sites in the structure's order.", "The isomer shift is against InSb, from the density at the nucleus by a straight line that is fitted to the measured shifts of 16 sites. In our tests that line put InSb itself at +0.47 mm/s, and not at zero. How well it ranks similar crystals hasn't been tested.", "Spin–orbit coupling is left out, which can move the gradients at and beside Pt and Sb. In our tests it moved some heavy elements' by next to nothing, and Bi's in Bi₂Se₃ by over half."], "caution": "Some of these results are doubtful; see the notes after them.", "values": {"sites": {"Sb1": {"isomer_shift_mm_per_s": 1.0, "quadrupole_coupling_mm_per_s": 4.37, "Vzz_1e21_V_per_m2": -9.97, "asymmetry": 0, "Vzz_axis": "along c"}, "Sb2": {"isomer_shift_mm_per_s": 1.92, "quadrupole_coupling_mm_per_s": 0.38, "Vzz_1e21_V_per_m2": -0.87, "asymmetry": 0.72, "Vzz_axis": "at right angles to c"}}, "mean_isomer_shift_mm_per_s": 1.61}, "structure": {"cell": {"a": 4.535, "c": 10.55}, "sites": [["Ca", "2g", 0, 0.5, 0.2462], ["Pt", "1a", 0, 0, 0], ["Pt", "1b", 0.5, 0.5, 0], ["Pt", "2g", 0, 0.5, 0.6214], ["Ge", "1c", 0.5, 0.5, 0.5], ["Sb", "1d", 0, 0, 0.5], ["Sb", "2g", 0, 0.5, 0.8669]], "relaxed_in": "r²SCAN", "starting_structure": "a calculated one from the Alexandria database"}, "ground_state": {"method": "r²SCAN", "program": "dft", "energy_above_hull_meV_per_atom": 90, "magnetic_order": "none"}, "notes_on_the_results": {"notes": ["At Sb2, a coarser mesh of k-points changes the quadrupole coupling by 0.02 mm/s.", "By Löwdin's projections, Sb1's valence shell holds 1.59 s and 3.40 p electrons, of which the p orbital along the axis of Vzz holds 1.26 electrons, and the two across it 1.07 each on average; Sb2's valence shell holds 1.58 s and 3.57 p electrons, of which the p orbital along the axis of Vzz holds 1.22 electrons, and the two across it 1.18 each on average. These counts move charge from anions to cations, so they compare only between sites with like neighbours, and to about 0.03 electron. In our tests an imbalance of under 0.2 electron followed the gradient poorly. In a few test crystals an s electron was worth about −19 mm/s of shift, and a p electron +1."]}, "run_times": {"this_property": ["r²SCAN single point with electric field gradients (10 atoms, 1,800 k-points): 39 s on 16 vCPUs (Intel Xeon).", "r²SCAN single point with electric field gradients (10 atoms, 864 k-points): 2.2 min on 4 vCPUs (Intel Xeon).", "r²SCAN single point (10 atoms, 384 k-points): 37 s on 4 vCPUs (AMD EPYC).", "Together these used 22 vCPU-minutes."]}}